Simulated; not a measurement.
{"material": "amorphous Si₀.₉Ta₀.₁O₁.₇₆N₀.₂ on InAs", "family": "amorphous insulators on silicon, germanium and other cubic channels", "design": {"channel": "InAs", "host": "Si", "guest": "Ta", "share": 0.1, "nitrogen": 0.1}, "what": "one periodic stack of amorphous Si₀.₉Ta₀.₁O₁.₇₆N₀.₂ and InAs(001), with two interfaces", "formula": "In48Ta6As40N12O113Si52", "method": "A stack is periodic, with two abrupt interfaces on InAs(001), and has no native oxide, interlayer, hydrogen or fixed charge. Both of the channel's faces end in In. The insulator has just enough extra anions to take the electrons of the faces' cut bonds. The insulator was melted and quenched between the faces by the learned potential PET-MAD, with every mass set to 25 u, under restraints that keep the channel whole, its back bonds free of anions, the anions apart and the film unpolarised. Then r²SCAN relaxed it for up to about eight steps at one k-point, with the channel's inner planes held, and lined up the two sides by the potentials at their atoms. The insulator's edges are medians over 6 cells of the glass alone, which PET-MAD quenched and r²SCAN relaxed. They are from PBE0 with 1/ε∞ of exact exchange, in one snapshot of PET-MAD's zero-point and 300 K vibrations. The channel's edges are HSE06's at r²SCAN's lattice, with the valence edge raised as spin–orbit coupling raises r²SCAN's. The code is our DFT code, but for the channel's lattice and spin–orbit shift and the glass's ε∞, which are VASP's.", "check_against_measurements": {"summary": "This method failed its check, against internal photoemission from one group on 12 channels and photoemission from seven groups on silicon. Between channels, a change in the insulator's conduction edge over the channel's valence edge was 0.68 eV off (root mean square), where 0.5 was allowed and predicting no change gives 0.70. A change of insulator was 0.69 eV off for electrons, against 0.64, and 0.87 for holes, against 0.92. Without silica, both were about twice as far off as predicting no change. Against internal photoemission, the conduction edges of insulators other than silica lay 0.5 eV too low on silicon, on average, and 0.5 eV too high on germanium. Barriers for holes were 0.7 eV too high on average, and Al₂O₃'s and HfO₂'s on silicon 0.9 to 2.3 eV too high. Nine of the alloy channels weren't compared, SiGe among them. The channel's gap, which the barrier for electrons subtracts, is unchecked, as are the density, the permittivity and the bonds.", "properties": {}}, "caveats": ["The potential feels no long-range field, and it sets where the ions near the interface end up, and so the interface's dipole. Melting eight pairs again in r²SCAN moved their mean barriers by up to 0.7 eV, and the standard errors leave that out.", "A stack has a gap if r²SCAN gives it over 0.3 eV at its one k-point. The others are averaged in, and the mean is unsound if they are the majority.", "By our own rule, a cell is partly crystallised if its cations' strongest Bragg peak is over half a perfect crystal's. Glassy ones have 0.15 to 0.4 of it, and some lie between.", "The hybrid's gaps of these glasses can miss those of real films by about 2 eV either way. Silica's is 9.9 eV against a measured 8.9 (Afanas'ev and Stesmans, 2000)."], "this_stack": {"electron_barrier_ev": 4.525, "hole_barrier_ev": 3.255, "r2scan_gap_at_one_k_point_ev": 1.078}, "mean_of_all_stacks": {"electron_barrier_ev": null, "hole_barrier_ev": null, "percent_with_a_gap": 30.0}, "partly_crystallised": false, "strongest_bragg_peak_of_the_cations": 0.153, "mean_atom_of_the_channel_faces": {"bonds_to_insulator_anions": 2.25, "bonds_to_insulator_cations": 0.125, "bonds_along_the_face": 0.0, "share_with_under_four_bonds": 0.0}, "largest_force_left_ev_angstrom": 0.106, "quench_ps": 13.8, "structure_from_learned_potential": {"lattice_angstrom": [[12.219, 0.0, 0.0], [0.0, 12.219, 0.0], [0.0, 0.0, 33.949]], "sites_fractional": [["In", 0.9914, 0.0222, 0.4473], ["In", 0.2088, 0.2583, 0.4493], ["In", 0.0362, 0.5765, 0.4505], ["In", 0.2542, 0.7576, 0.4368], ["In", 0.4844, 0.9981, 0.4408], ["In", 0.7405, 0.2357, 0.452], ["In", 0.5348, 0.523, 0.4563], ["In", 0.7722, 0.8076, 0.4403], ["As", 0.1127, 0.4025, 0.4057], ["As", 0.3542, 0.1376, 0.4068], ["As", 0.1237, 0.8957, 0.4031], ["As", 0.3911, 0.6209, 0.4034], ["As", 0.6248, 0.3766, 0.408], ["As", 0.8706, 0.1384, 0.401], ["As", 0.6181, 0.8858, 0.3975], ["As", 0.8751, 0.6427, 0.4049], ["In", 0.0054, 0.2625, 0.3594], ["In", 0.2535, 0.006, 0.3577], ["In", 0.0042, 0.7572, 0.3588], ["In", 0.2564, 0.5034, 0.3599], ["In", 0.4985, 0.2526, 0.3614], ["In", 0.7543, 0.007, 0.3569], ["In", 0.499, 0.7473, 0.3572], ["In", 0.754, 0.5017, 0.3612], ["As", 0.125, 0.125, 0.3149], ["As", 0.375, 0.375, 0.3149], ["As", 0.125, 0.625, 0.3149], ["As", 0.375, 0.875, 0.3149], ["As", 0.625, 0.125, 0.3149], ["As", 0.875, 0.375, 0.3149], ["As", 0.625, 0.625, 0.3149], ["As", 0.875, 0.875, 0.3149], ["In", 0.0, 0.0, 0.2699], ["In", 0.25, 0.25, 0.2699], ["In", 0.0, 0.5, 0.2699], ["In", 0.25, 0.75, 0.2699], ["In", 0.5, 0.0, 0.2699], ["In", 0.75, 0.25, 0.2699], ["In", 0.5, 0.5, 0.2699], ["In", 0.75, 0.75, 0.2699], ["As", 0.125, 0.375, 0.2249], ["As", 0.375, 0.125, 0.2249], ["As", 0.125, 0.875, 0.2249], ["As", 0.375, 0.625, 0.2249], ["As", 0.625, 0.375, 0.2249], ["As", 0.875, 0.125, 0.2249], ["As", 0.625, 0.875, 0.2249], ["As", 0.875, 0.625, 0.2249], ["In", 0.0, 0.25, 0.18], ["In", 0.25, 0.0, 0.18], ["In", 0.0, 0.75, 0.18], ["In", 0.25, 0.5, 0.18], ["In", 0.5, 0.25, 0.18], ["In", 0.75, 0.0, 0.18], ["In", 0.5, 0.75, 0.18], ["In", 0.75, 0.5, 0.18], ["As", 0.125, 0.125, 0.135], ["As", 0.375, 0.375, 0.135], ["As", 0.125, 0.625, 0.135], ["As", 0.375, 0.875, 0.135], ["As", 0.625, 0.125, 0.135], ["As", 0.875, 0.375, 0.135], ["As", 0.625, 0.625, 0.135], ["As", 0.875, 0.875, 0.135], ["In", 0.997, 0.0011, 0.0922], ["In", 0.2573, 0.2506, 0.0885], ["In", 0.0102, 0.4916, 0.0911], ["In", 0.2513, 0.7504, 0.0891], ["In", 0.5011, 0.9982, 0.0892], ["In", 0.7568, 0.245, 0.0926], ["In", 0.4957, 0.5038, 0.0905], ["In", 0.7506, 0.7517, 0.0894], ["As", 0.1433, 0.3885, 0.0414], ["As", 0.3897, 0.1338, 0.043], ["As", 0.1021, 0.8619, 0.0497], ["As", 0.3924, 0.6389, 0.0413], ["As", 0.626, 0.3689, 0.0531], ["As", 0.8878, 0.1328, 0.0452], ["As", 0.6233, 0.8699, 0.0422], ["As", 0.8765, 0.611, 0.0501], ["In", 0.0348, 0.2388, 0.0009], ["In", 0.2475, 0.9917, 0.0191], ["In", 0.9937, 0.7137, 0.998], ["In", 0.2462, 0.5461, 0.9958], ["In", 0.5386, 0.2609, 0.9938], ["In", 0.7261, 0.0338, 0.0094], ["In", 0.5378, 0.7203, 0.9869], ["In", 0.7519, 0.4827, 0.0057], ["O", 0.0437, 0.2201, 0.7079], ["O", 0.8193, 0.5825, 0.5524], ["O", 0.6602, 0.9239, 0.6769], ["O", 0.0908, 0.524, 0.7356], ["O", 0.8828, 0.2891, 0.6584], ["O", 0.2598, 0.785, 0.9136], ["O", 0.5035, 0.2503, 0.6079], ["O", 0.1218, 0.9082, 0.9491], ["Si", 0.5972, 0.1366, 0.5176], ["O", 0.0651, 0.0857, 0.9059], ["O", 0.3444, 0.6979, 0.5162], ["N", 0.7681, 0.1772, 0.6002], ["O", 0.0982, 0.0262, 0.7364], ["Si", 0.7803, 0.6598, 0.9394], ["Si", 0.43, 0.2495, 0.5686], ["O", 0.8516, 0.2654, 0.9064], ["O", 0.1554, 0.8624, 0.6589], ["O", 0.7815, 0.9972, 0.7377], ["O", 0.6369, 0.8879, 0.8707], ["N", 0.8747, 0.9251, 0.4714], ["O", 0.6006, 0.0397, 0.8011], ["O", 0.2153, 0.0023, 0.8584], ["O", 0.3671, 0.3945, 0.8136], ["Si", 0.6428, 0.5137, 0.7455], ["Si", 0.6847, 0.3385, 0.8], ["O", 0.7603, 0.8567, 0.7934], ["O", 0.3513, 0.0777, 0.6445], ["O", 0.2546, 0.1521, 0.7084], ["O", 0.9604, 0.8886, 0.7668], ["Si", 0.6482, 0.0893, 0.9301], ["N", 0.9642, 0.7255, 0.5855], ["Si", 0.9816, 0.264, 0.504], ["Si", 0.9344, 0.643, 0.5425], ["N", 0.163, 0.6631, 0.476], ["Si", 0.5983, 0.6237, 0.6043], ["Si", 0.8357, 0.8865, 0.7537], ["O", 0.5552, 0.8253, 0.9406], ["Si", 0.6802, 0.8445, 0.6389], ["Si", 0.5689, 0.1365, 0.7679], ["Si", 0.0869, 0.6672, 0.5923], ["O", 0.6592, 0.2947, 0.659], ["O", 0.9603, 0.4397, 0.8884], ["Si", 0.9842, 0.323, 0.6867], ["Si", 0.7695, 0.2214, 0.646], ["O", 0.5792, 0.3918, 0.8222], ["O", 0.628, 0.6387, 0.7623], ["O", 0.8337, 0.4314, 0.9561], ["Si", 0.1386, 0.0395, 0.9406], ["O", 0.0549, 0.3601, 0.5237], ["Si", 0.5084, 0.6778, 0.7784], ["O", 0.7166, 0.9748, 0.9354], ["O", 0.9504, 0.5445, 0.5033], ["O", 0.6894, 0.4946, 0.4874], ["Si", 0.1335, 0.7407, 0.675], ["Si", 0.1158, 0.9653, 0.6324], ["O", 0.0848, 0.3893, 0.6636], ["O", 0.4295, 0.2475, 0.9433], ["O", 0.1671, 0.6649, 0.8578], ["O", 0.2803, 0.4851, 0.6346], ["O", 0.6807, 0.5274, 0.6218], ["N", 0.6387, 0.71, 0.6435], ["O", 0.2034, 0.9934, 0.5977], ["Ta", 0.606, 0.4758, 0.9205], ["N", 0.1508, 0.435, 0.8398], ["O", 0.4481, 0.179, 0.7807], ["Ta", 0.812, 0.4643, 0.5153], ["Si", 0.3443, 0.6428, 0.7104], ["O", 0.5412, 0.6885, 0.4857], ["N", 0.2394, 0.2104, 0.8219], ["N", 0.7381, 0.7816, 0.5017], ["Si", 0.7437, 0.2606, 0.8803], ["O", 0.2077, 0.3701, 0.7664], ["O", 0.6085, 0.8919, 0.6027], ["O", 0.5909, 0.036, 0.5472], ["O", 0.6279, 0.663, 0.5605], ["O", 0.9213, 0.1922, 0.5375], ["O", 0.0249, 0.592, 0.8056], ["O", 0.4196, 0.1545, 0.8583], ["O", 0.1264, 0.0972, 0.984], ["O", 0.2912, 0.5183, 0.9395], ["O", 0.0215, 0.3194, 0.95], ["Si", 0.1941, 0.3818, 0.636], ["Ta", 0.107, 0.1228, 0.8507], ["O", 0.8636, 0.9043, 0.5548], ["N", 0.658, 0.1539, 0.973], ["O", 0.4535, 0.2323, 0.6826], ["Si", 0.5317, 0.9323, 0.5675], ["O", 0.1552, 0.6991, 0.9755], ["O", 0.391, 0.8566, 0.4658], ["O", 0.4681, 0.4574, 0.8943], ["O", 0.5063, 0.2245, 0.5303], ["O", 0.7618, 0.2858, 0.8336], ["N", 0.5229, 0.8358, 0.5321], ["O", 0.875, 0.6124, 0.7447], ["Si", 0.1193, 0.4409, 0.5534], ["Si", 0.6966, 0.0304, 0.7025], ["O", 0.4108, 0.6263, 0.6703], ["O", 0.4828, 0.4246, 0.654], ["O", 0.7205, 0.5762, 0.9075], ["O", 0.8392, 0.6313, 0.6691], ["Si", 0.2397, 0.3489, 0.8129], ["O", 0.9076, 0.658, 0.9502], ["Si", 0.0616, 0.9706, 0.7779], ["O", 0.1473, 0.37, 0.5916], ["O", 0.5234, 0.4547, 0.7541], ["N", 0.0245, 0.0591, 0.8125], ["Si", 0.1251, 0.1178, 0.7045], ["Si", 0.6618, 0.8613, 0.9182], ["O", 0.6587, 0.3521, 0.8953], ["O", 0.2341, 0.7133, 0.7039], ["O", 0.7011, 0.641, 0.9789], ["O", 0.0168, 0.7278, 0.6969], ["O", 0.1323, 0.6602, 0.6363], ["O", 0.9468, 0.744, 0.5111], ["Si", 0.8022, 0.224, 0.5581], ["O", 0.352, 0.0086, 0.8038], ["Ta", 0.6308, 0.8986, 0.8168], ["O", 0.1774, 0.7019, 0.5598], ["O", 0.7598, 0.1187, 0.6769], ["O", 0.4698, 0.5856, 0.8096], ["O", 0.3356, 0.156, 0.5718], ["Si", 0.5299, 0.3012, 0.6512], ["O", 0.6849, 0.1431, 0.8882], ["O", 0.3708, 0.6372, 0.8786], ["O", 0.4716, 0.5808, 0.6023], ["Si", 0.3331, 0.1849, 0.672], ["Si", 0.3599, 0.1395, 0.8146], ["Si", 0.4382, 0.7754, 0.4998], ["Si", 0.2603, 0.9268, 0.8232], ["Si", 0.1433, 0.5723, 0.8252], ["Si", 0.3952, 0.5552, 0.9147], ["O", 0.2711, 0.0654, 0.9315], ["O", 0.8807, 0.3356, 0.4814], ["N", 0.2275, 0.5022, 0.5312], ["O", 0.2663, 0.2758, 0.6465], ["Si", 0.2107, 0.4967, 0.7525], ["O", 0.6517, 0.2383, 0.7711], ["O", 0.3077, 0.8609, 0.9847], ["Si", 0.324, 0.0479, 0.5992], ["Si", 0.6245, 0.7403, 0.5221], ["O", 0.8093, 0.848, 0.627], ["Si", 0.4072, 0.5243, 0.6395], ["O", 0.8211, 0.798, 0.7189], ["O", 0.421, 0.6986, 0.7436], ["O", 0.0348, 0.2586, 0.8567], ["O", 0.0012, 0.9337, 0.6126], ["O", 0.7621, 0.7781, 0.9188], ["O", 0.588, 0.0771, 0.7259], ["Si", 0.9091, 0.8521, 0.5957], ["Ta", 0.9597, 0.4959, 0.7645], ["O", 0.5205, 0.0458, 0.9219], ["Si", 0.8584, 0.8471, 0.5118], ["O", 0.5298, 0.7972, 0.799], ["O", 0.2844, 0.3045, 0.4984], ["O", 0.4238, 0.4744, 0.4948], ["O", 0.1046, 0.0702, 0.6604], ["O", 0.4974, 0.6016, 0.9418], ["Si", 0.8929, 0.6923, 0.7068], ["Si", 0.277, 0.7267, 0.8721], ["O", 0.7318, 0.4389, 0.7712], ["Si", 0.3332, 0.4125, 0.5191], ["O", 0.0553, 0.1857, 0.4748], ["O", 0.9463, 0.3995, 0.8088], ["O", 0.4101, 0.9591, 0.5827], ["O", 0.2337, 0.5795, 0.7895], ["Ta", 0.3988, 0.131, 0.9125], ["Si", 0.214, 0.8113, 0.9568], ["Si", 0.478, 0.4541, 0.8008], ["O", 0.1661, 0.8948, 0.7916], ["O", 0.5908, 0.1069, 0.4709], ["O", 0.3076, 0.5189, 0.7218], ["O", 0.0416, 0.5479, 0.5699], ["O", 0.6726, 0.5281, 0.6998], ["Si", 0.0192, 0.3867, 0.8497], ["O", 0.9328, 0.3941, 0.7226], ["O", 0.3797, 0.3695, 0.5619], ["Si", 0.9175, 0.3684, 0.9273], ["O", 0.7201, 0.1926, 0.518], ["Si", 0.2247, 0.6403, 0.5197], ["Si", 0.7127, 0.5976, 0.6614], ["O", 0.7934, 0.3596, 0.5541], ["O", 0.5995, 0.4187, 0.9703], ["O", 0.3163, 0.8155, 0.8395]]}, "structure_after_r2scan": {"lattice_angstrom": [[12.219, 0.0, 0.0], [0.0, 12.219, 0.0], [0.0, 0.0, 33.949]], "sites_fractional": [["In", 0.9838, 0.0069, 0.4501], ["In", 0.2007, 0.2458, 0.4498], ["In", 0.0275, 0.5659, 0.4526], ["In", 0.2473, 0.746, 0.4388], ["In", 0.475, 0.9853, 0.4419], ["In", 0.7353, 0.2204, 0.4535], ["In", 0.5281, 0.5061, 0.4573], ["In", 0.7639, 0.795, 0.4417], ["As", 0.1069, 0.394, 0.4068], ["As", 0.35, 0.1295, 0.4074], ["As", 0.1203, 0.887, 0.4048], ["As", 0.3854, 0.6114, 0.4046], ["As", 0.6236, 0.365, 0.4087], ["As", 0.8671, 0.1259, 0.4024], ["As", 0.6123, 0.8774, 0.3985], ["As", 0.8712, 0.6354, 0.4053], ["In", 0.9991, 0.2554, 0.3605], ["In", 0.2479, 0.9994, 0.3583], ["In", 1.0, 0.7522, 0.3596], ["In", 0.2498, 0.4967, 0.3606], ["In", 0.494, 0.2469, 0.3619], ["In", 0.7474, 0.9997, 0.3577], ["In", 0.4921, 0.7401, 0.3579], ["In", 0.7497, 0.4959, 0.362], ["As", 0.125, 0.125, 0.3149], ["As", 0.375, 0.375, 0.3149], ["As", 0.125, 0.625, 0.3149], ["As", 0.375, 0.875, 0.3149], ["As", 0.625, 0.125, 0.3149], ["As", 0.875, 0.375, 0.3149], ["As", 0.625, 0.625, 0.3149], ["As", 0.875, 0.875, 0.3149], ["In", 0.0, 0.0, 0.2699], ["In", 0.25, 0.25, 0.2699], ["In", 0.0, 0.5, 0.2699], ["In", 0.25, 0.75, 0.2699], ["In", 0.5, 0.0, 0.2699], ["In", 0.75, 0.25, 0.2699], ["In", 0.5, 0.5, 0.2699], ["In", 0.75, 0.75, 0.2699], ["As", 0.125, 0.375, 0.2249], ["As", 0.375, 0.125, 0.2249], ["As", 0.125, 0.875, 0.2249], ["As", 0.375, 0.625, 0.2249], ["As", 0.625, 0.375, 0.2249], ["As", 0.875, 0.125, 0.2249], ["As", 0.625, 0.875, 0.2249], ["As", 0.875, 0.625, 0.2249], ["In", 0.0, 0.25, 0.18], ["In", 0.25, 0.0, 0.18], ["In", 0.0, 0.75, 0.18], ["In", 0.25, 0.5, 0.18], ["In", 0.5, 0.25, 0.18], ["In", 0.75, 0.0, 0.18], ["In", 0.5, 0.75, 0.18], ["In", 0.75, 0.5, 0.18], ["As", 0.125, 0.125, 0.135], ["As", 0.375, 0.375, 0.135], ["As", 0.125, 0.625, 0.135], ["As", 0.375, 0.875, 0.135], ["As", 0.625, 0.125, 0.135], ["As", 0.875, 0.375, 0.135], ["As", 0.625, 0.625, 0.135], ["As", 0.875, 0.875, 0.135], ["In", 0.9989, 0.999, 0.0916], ["In", 0.2583, 0.2476, 0.0883], ["In", 0.0116, 0.4897, 0.0908], ["In", 0.2531, 0.7474, 0.089], ["In", 0.5022, 0.9967, 0.0884], ["In", 0.7567, 0.2444, 0.0919], ["In", 0.4966, 0.5031, 0.0902], ["In", 0.7533, 0.748, 0.0894], ["As", 0.1427, 0.3827, 0.0406], ["As", 0.3876, 0.1299, 0.0414], ["As", 0.103, 0.8573, 0.049], ["As", 0.393, 0.6365, 0.041], ["As", 0.622, 0.3655, 0.0523], ["As", 0.8868, 0.1293, 0.0446], ["As", 0.6245, 0.8637, 0.0419], ["As", 0.8764, 0.606, 0.0496], ["In", 0.0349, 0.2309, 0.0003], ["In", 0.2492, 0.9833, 0.0164], ["In", 0.996, 0.7114, 0.9981], ["In", 0.2477, 0.5378, 0.9958], ["In", 0.5311, 0.2587, 0.9923], ["In", 0.7248, 0.0294, 0.0093], ["In", 0.5409, 0.7148, 0.9864], ["In", 0.7547, 0.4719, 0.0046], ["O", 0.0347, 0.1955, 0.709], ["O", 0.8155, 0.5628, 0.555], ["O", 0.6489, 0.8945, 0.6762], ["O", 0.0866, 0.5016, 0.7353], ["O", 0.8736, 0.2624, 0.6599], ["O", 0.2485, 0.7697, 0.9119], ["O", 0.4962, 0.2295, 0.6097], ["O", 0.1182, 0.8942, 0.9506], ["Si", 0.5915, 0.1174, 0.5194], ["O", 0.0546, 0.0639, 0.9054], ["O", 0.3417, 0.6788, 0.5158], ["N", 0.761, 0.1563, 0.6008], ["O", 0.09, 0.0018, 0.7363], ["Si", 0.7862, 0.6567, 0.9406], ["Si", 0.4254, 0.2272, 0.5699], ["O", 0.8435, 0.2459, 0.9068], ["O", 0.1466, 0.8398, 0.6597], ["O", 0.7699, 0.9682, 0.7366], ["O", 0.6483, 0.8684, 0.8704], ["N", 0.8695, 0.9062, 0.474], ["O", 0.5898, 0.0053, 0.7993], ["O", 0.2023, 0.9753, 0.8571], ["O", 0.3589, 0.3621, 0.8131], ["Si", 0.6328, 0.482, 0.7442], ["Si", 0.677, 0.3052, 0.7981], ["O", 0.7526, 0.8248, 0.7913], ["O", 0.3463, 0.054, 0.6463], ["O", 0.2461, 0.1303, 0.7094], ["O", 0.9508, 0.8617, 0.7644], ["Si", 0.6354, 0.085, 0.9314], ["N", 0.9622, 0.7037, 0.5874], ["Si", 0.9747, 0.2481, 0.5047], ["Si", 0.9312, 0.6216, 0.5444], ["N", 0.1577, 0.6481, 0.4773], ["Si", 0.591, 0.596, 0.6036], ["Si", 0.826, 0.8575, 0.7515], ["O", 0.5617, 0.8169, 0.9398], ["Si", 0.6762, 0.8159, 0.6387], ["Si", 0.559, 0.1044, 0.7668], ["Si", 0.086, 0.6475, 0.5929], ["O", 0.6511, 0.2699, 0.6612], ["O", 0.9538, 0.4175, 0.8858], ["Si", 0.9766, 0.2977, 0.687], ["Si", 0.76, 0.1965, 0.6468], ["O", 0.569, 0.3531, 0.8203], ["O", 0.6195, 0.6059, 0.7622], ["O", 0.832, 0.4208, 0.9538], ["Si", 0.1308, 0.0251, 0.9403], ["O", 0.0496, 0.344, 0.5234], ["Si", 0.5017, 0.6456, 0.7795], ["O", 0.7133, 0.9763, 0.9337], ["O", 0.9427, 0.5253, 0.5044], ["O", 0.6822, 0.4776, 0.4889], ["Si", 0.128, 0.7171, 0.6754], ["Si", 0.1104, 0.9431, 0.6328], ["O", 0.0771, 0.3625, 0.6635], ["O", 0.4224, 0.2373, 0.941], ["O", 0.167, 0.6327, 0.859], ["O", 0.2737, 0.4596, 0.6359], ["O", 0.6723, 0.4981, 0.6207], ["N", 0.6347, 0.6817, 0.6425], ["O", 0.2006, 0.9692, 0.5987], ["Ta", 0.6169, 0.4762, 0.9197], ["N", 0.1443, 0.4061, 0.8385], ["O", 0.4396, 0.1499, 0.7797], ["Ta", 0.8035, 0.447, 0.5172], ["Si", 0.3379, 0.6199, 0.7108], ["O", 0.5367, 0.6716, 0.485], ["N", 0.2285, 0.1813, 0.8201], ["N", 0.7353, 0.7567, 0.5024], ["Si", 0.7372, 0.2523, 0.8793], ["O", 0.2012, 0.3441, 0.7648], ["O", 0.613, 0.8651, 0.6009], ["O", 0.5779, 0.0193, 0.5498], ["O", 0.6178, 0.6362, 0.5595], ["O", 0.9165, 0.1756, 0.5384], ["O", 0.023, 0.5668, 0.8057], ["O", 0.4099, 0.1286, 0.857], ["O", 0.1194, 0.085, 0.9834], ["O", 0.2995, 0.5018, 0.9409], ["O", 0.0173, 0.3037, 0.9483], ["Si", 0.1869, 0.357, 0.6361], ["Ta", 0.0956, 0.0961, 0.8493], ["O", 0.8534, 0.8778, 0.557], ["N", 0.6493, 0.1471, 0.9747], ["O", 0.444, 0.2115, 0.6843], ["Si", 0.5285, 0.909, 0.5688], ["O", 0.1583, 0.6885, 0.9767], ["O", 0.3851, 0.8422, 0.467], ["O", 0.4788, 0.4499, 0.8945], ["O", 0.5051, 0.2102, 0.5319], ["O", 0.757, 0.2575, 0.832], ["N", 0.5201, 0.816, 0.5322], ["O", 0.8694, 0.5896, 0.7447], ["Si", 0.1156, 0.4221, 0.5534], ["Si", 0.6848, 0.0018, 0.7014], ["O", 0.4031, 0.6053, 0.6703], ["O", 0.4766, 0.4032, 0.6563], ["O", 0.7257, 0.5846, 0.906], ["O", 0.833, 0.5985, 0.6685], ["Si", 0.2309, 0.3194, 0.8113], ["O", 0.9129, 0.6446, 0.9518], ["Si", 0.0506, 0.9436, 0.7767], ["O", 0.1398, 0.3497, 0.5915], ["O", 0.5133, 0.4232, 0.7528], ["N", 0.0129, 0.0301, 0.8121], ["Si", 0.1174, 0.0944, 0.7049], ["Si", 0.6693, 0.8564, 0.9186], ["O", 0.6763, 0.3654, 0.8895], ["O", 0.2276, 0.6912, 0.7051], ["O", 0.7033, 0.6297, 0.9788], ["O", 0.0097, 0.7005, 0.6958], ["O", 0.1327, 0.637, 0.6367], ["O", 0.9448, 0.7236, 0.5132], ["Si", 0.7964, 0.2044, 0.559], ["O", 0.3403, 0.9817, 0.8025], ["Ta", 0.6268, 0.8673, 0.8167], ["O", 0.1771, 0.6826, 0.5608], ["O", 0.7482, 0.0905, 0.6763], ["O", 0.4634, 0.5509, 0.8098], ["O", 0.3382, 0.1264, 0.5723], ["Si", 0.522, 0.2792, 0.6531], ["O", 0.6581, 0.15, 0.8905], ["O", 0.3729, 0.6253, 0.8804], ["O", 0.4639, 0.5543, 0.6025], ["Si", 0.3251, 0.1623, 0.6728], ["Si", 0.3502, 0.112, 0.8134], ["Si", 0.4347, 0.7578, 0.4997], ["Si", 0.2483, 0.9006, 0.8217], ["Si", 0.1411, 0.5443, 0.8251], ["Si", 0.4017, 0.5426, 0.9157], ["O", 0.2623, 0.0528, 0.9305], ["O", 0.8734, 0.3191, 0.4825], ["N", 0.2242, 0.483, 0.5315], ["O", 0.2576, 0.2494, 0.6459], ["Si", 0.206, 0.4714, 0.7519], ["O", 0.6462, 0.2025, 0.7701], ["O", 0.31, 0.8514, 0.9822], ["Si", 0.3226, 0.0211, 0.601], ["Si", 0.6197, 0.7182, 0.5223], ["O", 0.8074, 0.8213, 0.63], ["Si", 0.4002, 0.5007, 0.6404], ["O", 0.8119, 0.7699, 0.7164], ["O", 0.4144, 0.6719, 0.745], ["O", 0.0243, 0.2327, 0.8549], ["O", 0.9957, 0.9139, 0.6126], ["O", 0.7752, 0.783, 0.9265], ["O", 0.5751, 0.0466, 0.7244], ["Si", 0.9041, 0.8289, 0.5975], ["Ta", 0.9556, 0.4741, 0.764], ["O", 0.5102, 0.0329, 0.9249], ["Si", 0.8543, 0.824, 0.5134], ["O", 0.5259, 0.7614, 0.8026], ["O", 0.2783, 0.2836, 0.4993], ["O", 0.4222, 0.4514, 0.4967], ["O", 0.0991, 0.0483, 0.6605], ["O", 0.5008, 0.5935, 0.9431], ["Si", 0.8856, 0.6643, 0.7054], ["Si", 0.2718, 0.7046, 0.872], ["O", 0.7212, 0.4064, 0.7695], ["Si", 0.3287, 0.3909, 0.5202], ["O", 0.0478, 0.1706, 0.4753], ["O", 0.9376, 0.3761, 0.8074], ["O", 0.4088, 0.9286, 0.5873], ["O", 0.2312, 0.5514, 0.7895], ["Ta", 0.3911, 0.1178, 0.9117], ["Si", 0.2136, 0.7992, 0.956], ["Si", 0.4701, 0.4201, 0.7996], ["O", 0.1539, 0.8668, 0.7906], ["O", 0.5826, 0.088, 0.4729], ["O", 0.3021, 0.495, 0.7213], ["O", 0.0393, 0.53, 0.5696], ["O", 0.6643, 0.4993, 0.6989], ["Si", 0.0115, 0.3608, 0.8476], ["O", 0.9275, 0.3727, 0.7223], ["O", 0.3693, 0.3448, 0.5634], ["Si", 0.9124, 0.3508, 0.9255], ["O", 0.7159, 0.1695, 0.5191], ["Si", 0.2221, 0.6215, 0.5203], ["Si", 0.7058, 0.5675, 0.6604], ["O", 0.7856, 0.3396, 0.555], ["O", 0.6074, 0.4054, 0.9672], ["O", 0.3058, 0.7903, 0.8379]]}, "definitions": "The barrier for holes is the channel's valence edge less the insulator's, and that for electrons is the insulator's conduction edge less the channel's. By our own rule, the glass's valence edge passes over one filled level for every 20 anions, which in oxides usually puts it 0.2 to 0.7 eV under the highest, and with nitrogen can put it further. Its conduction edge passes over up to as many empty levels that are spread over fewer than ten atoms.", "notes_on_the_results": {"why_null": "Most of this design's stacks have no gap, so charge can cross their interfaces and pin the line-up. The mean barriers are left null, as are those of each stack with no gap."}, "run_times": ["r²SCAN and HSE06 on the channel's crystal in our DFT code (8 atoms): 52 s on 16 vCPUs (AMD EPYC).", "melt, quench and vibrations of the glass with PET-MAD, 6 runs (115 atoms): 2,370 to 4,252 s each on 4 vCPUs (AMD EPYC).", "r²SCAN relaxation of the glass in our DFT code, 6 runs (115 atoms): 132 to 365 s each on 16 vCPUs (AMD EPYC, Intel Xeon).", "levels of the glass in our DFT code, once with HSE06 and twice with dielectric-dependent PBE0, 6 runs (115 atoms): 312 to 806 s each on 16 vCPUs (AMD EPYC, Intel Xeon).", "melt and quench of the insulator on the channel with PET-MAD, 10 runs (271 atoms): 1,083 to 1,576 s each on 16 vCPUs (AMD EPYC).", "r²SCAN relaxation of the stack in our DFT code, 10 runs (271 atoms): 432 to 842 s each on 16 vCPUs (AMD EPYC, Intel Xeon)."]}